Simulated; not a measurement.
{"formula": "Ni6InAs", "space_group": "P4/mmm", "property": "Bader charges", "method": {"name": "r²SCAN, with Bader's analysis of the density", "program": "our DFT code", "known_error": "In our tests on over 100 crystals, our DFT code's and VASP's mean charges of an element differed by 0.01 e in the median, and by about 0.3 e at most, in perchlorates, where our DFT code's match a calculation with all the electrons."}, "notes": ["Sites are numbered by element in the order of the structure's list, and are given only where an element's atoms differ by 0.05 e or more.", "A Bader charge is not an oxidation state: in a salt it's usually smaller, and in an alloy it also counts how the atoms share the space.", "Our own script averages the atoms' charges, and gives any maximum of the density on a bond between two like atoms of a non-metal or metalloid to those atoms.", "Electrons between the atoms, as in an electride, count as an atom's unless the density has a maximum there."], "caution": "The crystal's structure or ground state is in some doubt; see the notes after the results.", "structure": {"cell": {"a": 3.625, "c": 7.216}, "sites": [["Ni", "1a", 0, 0, 0], ["Ni", "1b", 0, 0, 0.5], ["Ni", "4i", 0, 0.5, 0.2662], ["In", "1c", 0.5, 0.5, 0], ["As", "1d", 0.5, 0.5, 0.5]], "relaxed_in": "r²SCAN", "starting_structure": "a calculated one from the Alexandria database"}, "values": {"mean_charges_e": {"Ni": -0.07, "In": 0.54, "As": -0.13}, "charges_of_unlike_sites_e": {"Ni1": -0.18, "Ni2": 0.03, "Ni3": -0.06}, "mean_basin_volumes_Å3": {"Ni": 11.2, "In": 14.0, "As": 13.8}}, "ground_state": {"method": "r²SCAN", "program": "our DFT code", "energy_above_hull_meV_per_atom": 46, "magnetic_order": "ferromagnetic", "kind_of_order_is_decided_in_this_method": false}, "notes_on_the_results": {"notes": ["The remaining notes are on the crystal's structure and ground state.", "The magnetic order is undecided, since the lowest states are too close to rank with confidence. DFT often gives a metal weak moments that the real one lacks, so this one's may not be real."]}, "run_times": {"this_property": ["Our DFT code, r²SCAN single point with Bader charges (8 atoms, 968 k-points, spin-polarised): 2.5 min on 4 vCPUs (AMD EPYC)."]}}